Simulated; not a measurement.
{"formula": "Ba3Al3P5", "space_group": "R-3c", "property": "surface energy and band edges", "of": {"face": "(0 0 0 1)", "termination": "3 Ba, with 3 P at 0.84 Å beneath it as cut"}, "method": {"name": "r²SCAN+rVV10 on a slab, with HSE06 for the band edges that are marked so", "program": "dft", "known_error": "In our tests on ten faces, ionisation energies were on average 0.4 eV off in HSE06 and 0.8 in r²SCAN, and up to 1.1 and 1.7 too low (MgO), and seven faces' affinities 0.3 and 0.4 eV off on average, and up to 0.9 and 1.2; the surface energy is untested."}, "notes": ["The cut isn't flat, but goes round some atoms.", "The cut breaks 13.0 Ba–P (3.15 to 3.65 Å) and 3.3 Al–P (2.40 Å) bonds per nm², for the two new faces together.", "The slab is bare and stoichiometric. A learned potential (PET-OMat) chose its cut and starting positions, from which r²SCAN+rVV10 relaxed it, with its middle held. A reconstruction may have been missed.", "The remaining notes are on the crystal's structure and ground state.", "The gap in r²SCAN+rVV10 is typically 20 to 30% too narrow, by our tests."], "caution": "Some of these results are doubtful; see the notes after them.", "structure": {"cell": {"a": 14.593, "c": 29.032}, "sites": [["Ba", "6a", 0, 0, 0.25], ["Ba", "12c", 0, 0, 0.1006], ["Ba", "36f", 0.0231, 0.473, 0.3262], ["Al", "18e", 0.2704, 0, 0.25], ["Al", "36f", 0.0311, 0.4763, 0.0485], ["P", "18e", 0.6347, 0, 0.25], ["P", "36f", 0.0416, 0.2269, 0.9303], ["P", "36f", 0.0634, 0.2018, 0.3116]], "relaxed_in": "r²SCAN+rVV10", "starting_structure": "a measured one from the Crystallography Open Database", "slab": {"atoms": 198, "thickness_A": 29.0, "surface_cell": {"a": 14.59, "b": 14.59, "gamma": 120.0}}}, "values": {"surface_energy_J_per_m2": 0.83, "ionisation_energy_eV": 3.1, "electron_affinity_eV": 1.38, "ionisation_energy_hse06_eV": 3.3, "electron_affinity_hse06_eV": 1.19, "gap_at_face_eV": 1.72, "tensile_surface_stress_averaged_over_directions_N_per_m": 0.1, "outer_atoms_move_out_from_slab_middle_A": {"Ba": -0.36}}, "ground_state": {"method": "r²SCAN+rVV10", "program": "dft", "energy_above_hull_meV_per_atom": 0, "magnetic_order": "none"}, "notes_on_the_results": {"notes": ["Relaxing moves Ba atoms by up to 1.7 Å, so the values are of a face that has rearranged, and may no longer end as it was cut.", "Another cut of this face gives 0.85 J/m²."]}, "run_times": {"this_property": ["The learned potential PET-OMat, first guess at the structure, which DFT may not use (66 atoms): 9 s on 4 vCPUs (Intel Xeon).", "The learned potential PET-OMat, screening and relaxations of candidate slabs, 5 runs: from 8 s (at most 128 atoms) to 19 min (at most 200 atoms, 11 faces) on 16 vCPUs, summing to 24 min.", "r²SCAN+rVV10 relaxation in a fixed cell, 8 runs (4 k-points, cell with vacuum): from 35 s (66 atoms, 6 steps) to 5.0 min (198 atoms, 4 steps) on 16 vCPUs, summing to 16 min.", "r²SCAN+rVV10 single point, 20 runs: from 9 s (66 atoms, 1 k-point, cell with vacuum) to 6.4 min (132 atoms, 25 k-points, cell with vacuum) on 16 vCPUs, summing to 28 min.", "r²SCAN+rVV10 single point with band energies, 5 runs: from 10 s (66 atoms, 9 k-points, bands at 1 k-point) to 7.4 min (132 atoms, 4 k-points, bands at 14 k-points, cell with vacuum) on 16 vCPUs, summing to 20 min.", "HSE06 single point with band energies (66 atoms, 4 k-points, bands at 1 k-point): 39 s on 32 vCPUs (Intel Xeon).", "HSE06 single point, 4 runs (1 k-point, cell with vacuum): from 31 s (66 atoms) to 1.9 min (132 atoms) on 16 vCPUs (AMD EPYC), summing to 5.0 min.", "Together these used 25 vCPU-hours.", "These runs were for 6 cuts of its faces together."]}}